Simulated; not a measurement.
{"formula": "MnNiPtZn", "space_group": "I-4m2", "property": "magnetic moments under pressure", "method": {"name": "r²SCAN, from cells of slightly less and more volume with the shape and atoms relaxed, at 0 K", "program": "dft", "known_error": "In our tests of r²SCAN on three strongly magnetic metals, the net moment's fall with pressure was within 12% of the measured one in two of them, but three times too small in YFe₂, and in 29 crystals whose d ln m/d ln V was 1 or more, another meta-GGA found no magnetic order in half, and typically differed by a factor of two in the rest."}, "notes": ["The values leave out spin–orbit coupling.", "The remaining notes are on the crystal's structure and ground state.", "r²SCAN can give a metal moments that are too large, or that the real one lacks, and can choose the wrong order."], "structure": {"cell": {"a": 3.882, "c": 7.014}, "sites": [["Mn", "2a", 0, 0, 0], ["Ni", "2c", 0, 0.5, 0.25], ["Pt", "2d", 0, 0.5, 0.75], ["Zn", "2b", 0, 0, 0.5]], "relaxed_in": "r²SCAN", "starting_structure": "a calculated one from the Open Quantum Materials Database"}, "values": {"log_moment_slope_with_log_volume": 0.49, "hydrostatic_bulk_modulus_GPa": 172}, "ground_state": {"method": "r²SCAN", "program": "dft", "energy_above_hull_meV_per_atom": 18, "magnetic_order": "antiferromagnetic"}, "notes_on_the_results": {"notes": ["With 2% less and more volume (steps of 0.02 in ln V), and the shape and atoms relaxed, in the same magnetic order, the pressure changes by +3.61 and −3.27 GPa, which is a bulk modulus of 172 GPa. Each 1% of volume changes a by 0.37% and c by 0.26%.", "The integral of the spin density's size, which is 1.11 μB per atom, changes by −0.99% when squeezed and by +0.96% when stretched, so d ln m/d ln V is 0.49."]}, "run_times": {"this_property": ["r²SCAN relaxation in a fixed cell, 5 runs (8 atoms, 810 k-points, spin-polarised, 1 step): 14 to 18 s each on 16 vCPUs (AMD EPYC), summing to 83 s."]}}